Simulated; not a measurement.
{"formula": "Cs2Mg3VF12", "space_group": "C2/m", "property": "magnetic ground state among collinear orders", "method": {"name": "r²SCAN+U (U = 1 eV on V)", "program": "dft", "known_error": "On oxides and halides with a U in our tests, it told rightly whether a magnet has a net moment or is an antiferromagnet in 158 of 184, missed measured ordered moments by 0.3 μB on average, and gave an order to 10 of 11 that really have none. Its competing phases and elements may have used any of our builds. Put on one zero, their energies agreed within 0.13 meV per atom in nine of ten, but about one magnetic run in fifty ended in another state."}, "notes": ["The moments are spins alone, and a site's is that within a sphere whose radius is about 0.4 of its atom's shortest bond.", "In our tests on five chlorides and bromides, the gap in r²SCAN with a U was up to 1.5 eV too narrow. We have tested no fluoride, whose gap may be several eV too narrow.", "A U can give moments to a compound with one d electron that really has none, as it does the metal SrVO₃, and VO₂, whose ions really pair.", "With a U, an order of the d orbitals can distort a crystal far more than it really does."], "caution": "Some of these results are doubtful; see the notes after them.", "values": {"magnetic_order": "ferromagnetic", "kind_of_order_is_decided_in_this_method": false, "net_moment_μB_per_formula_unit": 1.0, "magnetisation_T": 0.042, "site_moments_μB": {"V": 0.79}}, "structure": {"cell": {"a": 12.574, "b": 7.263, "c": 7.347, "beta": 125}, "sites": [["Cs", "4i", 0.3873, 0, 0.665], ["Mg", "2a", 0, 0, 0], ["Mg", "4e", 0.25, 0.25, 0], ["V", "2c", 0, 0, 0.5], ["F", "4i", 0.0658, 0, 0.3292], ["F", "4i", 0.3172, 0, 0.0667], ["F", "8j", 0.1168, 0.183, 0.6693], ["F", "8j", 0.1254, 0.1927, 0.0679]], "relaxed_in": "r²SCAN+U (U = 1 eV on V)", "starting_structure": "a calculated one from the Alexandria database"}, "ground_state": {"method": "r²SCAN+U", "program": "dft", "energy_above_hull_meV_per_atom": 35}, "notes_on_the_results": {"notes": ["The crystal's structure is within 0.1 Å of space group R-3m.", "The crystal's relaxation began in space group R-3m with 18 atoms in the primitive cell, and didn't keep that symmetry.", "The magnetic order is undecided, since the lowest states are too close to rank with confidence. One of them has opposed spins and no net moment, and the values are for another. The spins lie 7.3 Å or more apart and hardly couple, so they would be paramagnetic at all but the lowest temperatures.", "This is the lowest state found from seven collinear starts. With the full k-points, and relaxed only where that promised a gain, the best other state, in which the share of V–V pairs that are opposed is 2/3 at 7.26 Å, none at 7.33 Å and all at 7.35 Å, lies within 0.1 meV per V of it.", "The electrons with a U may settle in several states, and this is the lowest that a search found in this cell. The orbitals with a U have less symmetry than the starting structure, and the atoms were free to follow."]}}